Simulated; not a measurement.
{"formula": "NiAl2O4", "space_group": "Cm", "property": "band gap", "method": {"name": "HSE06, without phonons or spin–orbit coupling", "program": "dft", "known_error": "In our tests on 44 magnetic insulators of 3d metals, HSE06 missed the measured gap, mostly an edge of absorption, by 0.7 eV on average, and was usually too wide."}, "notes": ["Whether the gap is direct is judged in the zone of the magnetic cell, which is twice as large as the crystal's primitive cell and folds its bands.", "Excitations within a partly filled d shell can absorb light far below this gap.", "The remaining notes are on the crystal's structure and ground state.", "r²SCAN+U can choose the wrong magnetic order, or give one to a crystal that really has none."], "caution": "The crystal's structure or ground state is in some doubt; see the notes after the results.", "structure": {"cell": {"a": 9.889, "b": 5.715, "c": 23.362, "beta": 98.15}, "sites": [["Ni", "2a", 0, 0, 0], ["Ni", "2a", 0, 0, 0.4996], ["Ni", "2a", 0.1176, 0, 0.3726], ["Ni", "2a", 0.1969, 0, 0.0997], ["Ni", "2a", 0.3937, 0, 0.2], ["Ni", "2a", 0.4081, 0, 0.7009], ["Ni", "2a", 0.5264, 0, 0.5768], ["Ni", "2a", 0.5932, 0, 0.299], ["Ni", "2a", 0.6063, 0, 0.8002], ["Ni", "2a", 0.8032, 0, 0.9003], ["Al", "2a", 0.0634, 0, 0.2266], ["Al", "2a", 0.2009, 0, 0.5978], ["Al", "2a", 0.2758, 0, 0.8269], ["Al", "2a", 0.3308, 0, 0.9737], ["Al", "2a", 0.4632, 0, 0.4237], ["Al", "2a", 0.6698, 0, 0.0267], ["Al", "2a", 0.7238, 0, 0.1723], ["Al", "2a", 0.7928, 0, 0.3974], ["Al", "2a", 0.8724, 0, 0.6236], ["Al", "2a", 0.9375, 0, 0.7753], ["Al", "4b", 0.0535, 0.25, 0.9005], ["Al", "4b", 0.1574, 0.2518, 0.7013], ["Al", "4b", 0.2458, 0.2459, 0.4992], ["Al", "4b", 0.3407, 0.2518, 0.2991], ["Al", "4b", 0.447, 0.2498, 0.0999], ["O", "2a", 0.0371, 0, 0.1474], ["O", "2a", 0.0624, 0, 0.6504], ["O", "2a", 0.1486, 0, 0.9463], ["O", "2a", 0.1597, 0, 0.4561], ["O", "2a", 0.2468, 0, 0.7473], ["O", "2a", 0.2449, 0, 0.2543], ["O", "2a", 0.3316, 0, 0.5462], ["O", "2a", 0.3567, 0, 0.0519], ["O", "2a", 0.4328, 0, 0.3462], ["O", "2a", 0.4581, 0, 0.8535], ["O", "2a", 0.5411, 0, 0.1455], ["O", "2a", 0.573, 0, 0.6606], ["O", "2a", 0.6432, 0, 0.9476], ["O", "2a", 0.6521, 0, 0.4508], ["O", "2a", 0.7582, 0, 0.7471], ["O", "2a", 0.7495, 0, 0.2495], ["O", "2a", 0.8381, 0, 0.5457], ["O", "2a", 0.852, 0, 0.0533], ["O", "2a", 0.9203, 0, 0.3455], ["O", "2a", 0.9637, 0, 0.8534], ["O", "4b", 0.0161, 0.2451, 0.7475], ["O", "4b", 0.0882, 0.253, 0.0529], ["O", "4b", 0.1161, 0.2312, 0.5497], ["O", "4b", 0.1945, 0.2473, 0.8532], ["O", "4b", 0.2098, 0.2711, 0.3486], ["O", "4b", 0.2934, 0.2392, 0.6492], ["O", "4b", 0.3054, 0.2523, 0.1459], ["O", "4b", 0.3835, 0.2599, 0.4489], ["O", "4b", 0.4116, 0.2466, 0.9466], ["O", "4b", 0.4826, 0.2535, 0.253]], "relaxed_in": "r²SCAN+U (U = 2.4 eV on Ni)", "starting_structure": "a calculated one from the Materials Project"}, "values": {"band_gap_eV": 3.92, "gap_type": "indirect, but nearly direct", "least_direct_gap_eV": 3.93, "sizes_of_the_largest_moments_within_atomic_spheres_μB": {"Ni": 1.69}}, "measured": ["Measured on NiAl2O4 (spinel, Fd-3m): optical gap 3.34 eV (ceramic, 298 K, UV-Vis absorption).", "Measured on NiAl2O4 (spinel, Fd-3m): optical gap 3.34 eV (ceramic, 298 K, direct-transition plot, UV-Vis absorption)."], "ground_state": {"method": "r²SCAN+U", "program": "dft", "energy_above_hull_meV_per_atom": 33, "band_gap_eV": 2.8, "magnetic_order": "antiferromagnetic"}, "notes_on_the_results": {"notes": ["The remaining notes are on the crystal's structure and ground state.", "The crystal lies 33 meV per atom above another structure of this formula, one from OQMD in space group P4_122."]}, "run_times": {"this_property": ["HSE06 single point with band energies (140 atoms, 6 k-points, bands at 3 k-points, spin-polarised): 15 min on 32 vCPUs (Intel Xeon)."]}}